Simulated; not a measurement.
{"formula": "Ca2PbI6", "space_group": "R-3m", "property": "electric field gradients and quadrupole couplings", "method": {"name": "r²SCAN+rVV10", "program": "dft", "known_error": "In our tests on 74 crystals, 83 quadrupole couplings of various elements lay typically 10% from the measured ones, and within 25% four times in five, though small ones can be far off."}, "notes": ["The gradients are for atoms at rest. Vzz is the tensor's principal value of largest size. A coupling is the size of eQVzz/h, for the isotope's tabulated quadrupole moment Q (Stone, IAEA, INDC(NDS)-0833, 2021). A site's number counts its element's sites in the structure's order.", "Spin–orbit coupling is left out, which can move the gradients at and beside Pb and I. In our tests it moved some heavy elements' by next to nothing, and Bi's in Bi₂Se₃ by over half.", "We haven't compared a gradient at Pb with measurement, so the known error doesn't cover it.", "The remaining notes are on the crystal's structure and ground state.", "Without spin–orbit coupling, the gap in r²SCAN+rVV10 of a halide of Tl or Pb is typically about 10% too narrow.", "With spin–orbit coupling a gap in r²SCAN+rVV10 is usually too narrow, so it needn't be nearer the real one than the gap without."], "structure": {"cell": {"a": 4.496, "c": 63.198}, "sites": [["Ca", "6c", 0, 0, 0.4451], ["Pb", "3a", 0, 0, 0], ["I", "6c", 0, 0, 0.0839], ["I", "6c", 0, 0, 0.1937], ["I", "6c", 0, 0, 0.303]], "relaxed_in": "r²SCAN+rVV10", "starting_structure": "a calculated one, made by putting other elements into a structure from the Materials Project or the Crystallography Open Database and relaxing it with the learned potential PET-OMat"}, "values": {"sites": {"Ca": {"Vzz_1e21_V_per_m2": 0.26, "asymmetry": 0.0, "isotope": "43Ca", "quadrupole_coupling_size_MHz": 0.256, "highest_NQR_line_MHz": 0.055}, "Pb": {"Vzz_1e21_V_per_m2": 0.53, "asymmetry": 0.0}, "I1": {"Vzz_1e21_V_per_m2": -2.49, "asymmetry": 0.0, "Vzz_axis": "along c", "isotope": "127I", "quadrupole_coupling_size_MHz": 41.5, "highest_NQR_line_MHz": 12.4}, "I2": {"Vzz_1e21_V_per_m2": -2.59, "asymmetry": 0.0, "Vzz_axis": "along c", "isotope": "127I", "quadrupole_coupling_size_MHz": 43.1, "highest_NQR_line_MHz": 12.9}, "I3": {"Vzz_1e21_V_per_m2": 3.55, "asymmetry": 0.0, "Vzz_axis": "along c", "isotope": "127I", "quadrupole_coupling_size_MHz": 59.0, "highest_NQR_line_MHz": 17.7}}}, "ground_state": {"method": "r²SCAN+rVV10", "program": "dft", "energy_above_hull_meV_per_atom": 1, "magnetic_order": "none"}, "notes_on_the_results": {"notes": ["By Löwdin's projections, I1's p orbital along the axis of Vzz holds 1.82 electrons, and the two across it 1.80 each on average; I2's p orbital along the axis of Vzz holds 1.82 electrons, and the two across it 1.80 each on average; I3's p orbital along the axis of Vzz holds 1.75 electrons, and the two across it 1.75 each on average. These counts move charge from anions to cations, so they compare only between sites with like neighbours, and to about 0.03 electron. In our tests an imbalance of under 0.2 electron followed the gradient poorly."]}, "run_times": {"this_property": ["r²SCAN+rVV10 single point with electric field gradients (9 atoms, 169 k-points): 31 s on 4 vCPUs (Intel Xeon).", "r²SCAN+rVV10 single point (9 atoms, 169 k-points): 58 s on 4 vCPUs (Intel Xeon).", "Together these used 5.9 vCPU-minutes."]}}